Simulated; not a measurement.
{"formula": "Na5AgF6", "space_group": "C2/m", "property": "band gap", "method": {"name": "HSE06, without phonons or spin–orbit coupling, but for the values that name the coupling", "program": "dft"}, "notes": ["Coordinates of k are in the reciprocal axes of the conventional cell."], "values": {"band_gap_eV": 4.78, "gap_type": "indirect", "valence_top_at": "zone-boundary point k = (0, 1, 0)", "conduction_bottom_at": "Γ", "least_direct_gap_eV": 4.82, "least_direct_gap_at": "Γ", "band_gap_with_spin_orbit_eV": 4.73}, "structure": {"cell": {"a": 5.722, "b": 9.891, "c": 5.711, "beta": 109.68}, "sites": [["Na", "2a", 0, 0, 0], ["Na", "4g", 0, 0.336, 0], ["Na", "4h", 0, 0.1669, 0.5], ["Ag", "2d", 0, 0.5, 0.5], ["F", "4i", 0.2383, 0, 0.7608], ["F", "8j", 0.24, 0.1741, 0.2431]], "relaxed_in": "r²SCAN", "starting_structure": "a calculated one from the Alexandria database"}, "ground_state": {"method": "r²SCAN", "program": "dft", "energy_above_hull_meV_per_atom": 14, "band_gap_eV": 3.29, "magnetic_order": "none"}, "notes_on_the_results": {"notes": ["The gap with spin–orbit coupling is HSE06's, less the 0.05 eV that the coupling takes from the gap in r²SCAN on this structure."], "on_the_method": {"known_error": "In our tests on ten ionic halides to which it gave 4 to 6 eV, HSE06 was 1.1 to 2.6 eV narrower than the measured band gap."}}, "run_times": {"this_property": ["HSE06 single point with band energies (12 atoms, 36 k-points, bands at 3 k-points): 15 s on 16 vCPUs (Intel Xeon).", "r²SCAN+SOC single point with band energies (12 atoms, 4×4×4 k-mesh, with a search for the band edges over many further k-points): 10 s on 16 vCPUs (Intel Xeon).", "Together these used 6.7 vCPU-minutes.", "Of these, the runs added for a study of the band edges with spin–orbit coupling (methods run: r²SCAN+SOC) used 2.7 vCPU-minutes.", "A calculation may also rest on runs that weren't added for it."]}}